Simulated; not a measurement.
{"material": "Aea2 Si₂CN₄(100) on P6₃/mmc Ru(0001)", "what": "A dielectric film's permittivity, and the inverse capacitance of its ideal interface, calculated in r²SCAN+rVV10", "check_against_measurements": "The interface capacitance from this method failed its check against measurements, so it is only an ideal, abrupt interface's and shouldn't be taken for a real device's. On six measured capacitors it did worse than guessing, being about 60 m²/F too low for two of amorphous Al₂O₃, for which sapphire stood in, and from 7 too low to 9 too high for the others. The permittivities were far better than guessing, but also missed the bars that were set beforehand: the static one through a few crystals with soft modes, and the electronic one narrowly.", "cell": {"method": "Both lattices are from r²SCAN+rVV10 in VASP, and the electrode is strained to fit the film. This is the pair's smallest fit, whose faces needn't be those that would grow. The learned potential PET-MAD, with D3's dispersion, relaxed 32 placings and chose the endings and how the two lie. r²SCAN+rVV10 in our DFT code then relaxed the stack to 0.01 eV/Å, within any symmetry that it nearly had, and with the electrode's last 3 Å held where that potential left it. The DFT runs have no spin. It wasn't searched for unstable modes, and nothing tests whether the two would react.", "film": {"bulk_lattice_lengths_A": [5.447, 13.937, 4.835], "atoms": 63, "thickness_between_outer_atoms_A": 22.8, "plane_at_the_interface_before_relaxing": "1 Si and 1 N"}, "electrode": {"bulk_lattice_lengths_A": [2.699, 2.699, 4.267], "atoms": 30, "thickness_between_outer_atoms_A": 10.3, "plane_at_the_interface_before_relaxing": "5 Ru", "strain_in_the_plane": "+3.4% and +3.3%"}, "shortest_distance_across": "2.08 Å, from the electrode's Ru to the film's N"}, "definitions": "The permittivity is along the film's normal. For a film of thickness t, 1/C per area is t/(ε ε₀) plus this one interface's inverse capacitance, and a capacitor's other interface adds its own. t counts from where the film would begin if all its atoms had the density of its middle, and each Å by which that plane is moved into the film adds 11.29/ε m²/F. A negative value only means that the film acts thinner than t. The added oxide thickness is the same quantity in Å of SiO₂. The electrode's imperfect screening is included. A small part of that, the Fermi level's rise within its bands, was worked out from its levels outside the program. Here t counts from 1.17 Å above the electrode's highest atom. Our DFT code's own output counts t from the input's dielectric_boundary, midway between the two sides, and lacks that small part, so it prints another value.", "with_relaxed_ions": {"method": "r²SCAN+rVV10, on 6×4 k-points with 0.15 eV of Gaussian smearing. A charged sheet over the film draws in 3×10¹² electrons per cm², and the values come from a straight line through the potential's change in the film. The ions relax in its field, at 0 K, with the film free along its normal and in shear but clamped in its plane. Constant forces cancel those that the first relaxation left.", "program": "Our DFT code (PAW, 500 eV)", "known_error": "The permittivity was a median of 4% from measurements at room temperature, on 39 crystals, but four of the five measured above 30 came out 18 to 110% too high. The inverse capacitance failed its check, and in trials on about 40 stacks a thicker film, a tighter relaxation or an electrode's finer k-mesh moved it by up to 0.8 m²/F, but for one that then fell into another structure.", "errors_from_the_lines_bend_and_any_leak_alone": {"permittivity": 0.01, "inverse_capacitance_m2_per_F": 0.06}, "static_permittivity": 5.12, "inverse_interface_capacitance_m2_per_F": -1.5, "added_oxide_thickness_A": -0.5}, "with_frozen_ions": {"method": "r²SCAN+rVV10, on 6×4 k-points with 0.15 eV of Gaussian smearing. A charged sheet over the film draws in 3×10¹² electrons per cm², and the values come from a straight line through the potential's change in the film. The ions are frozen.", "program": "Our DFT code (PAW, 500 eV)", "known_error": "The permittivity was 5% too high on average, against 36 measured crystals. This inverse capacitance wasn't compared with measurements. A k-mesh twice as fine moved it by up to 0.3 m²/F on ten electrodes. VASP repeated it within 0.5 on five of the six stacks that had a value in both codes.", "errors_from_the_lines_bend_and_any_leak_alone": {"permittivity": 0.003, "inverse_capacitance_m2_per_F": 0.05}, "electronic_permittivity": 2.89, "inverse_interface_capacitance_m2_per_F": -2.7, "added_oxide_thickness_A": -0.9}, "bulk_crystal": {"method": "The dielectric response of the film's bulk crystal in r²SCAN+rVV10, along the film's normal, at 0 K and in a fixed cell", "program": "our DFT code", "known_error": "Against measurements, the electronic value was 5% too high on average (41 crystals). The static one was a median of 5% off (43), but up to 60% too high where a mode is soft, and over three times too high in rutile.", "pressure_at_this_lattice_GPa": -0.2, "static_permittivity": 5.17, "electronic_permittivity": 2.85}, "structure": {"about": "As relaxed above. The first 63 atoms are the film's.", "cell_in_the_plane_A": [[4.835, 0.0], [2.418, 6.968]], "symbols": "N Si N C N Si N N Si N C N Si N N Si N C N Si N N Si N C N Si N N Si N C N Si N N Si N C N Si N N Si N C N Si N N Si N C N Si N N Si N C N Si N Ru Ru Ru Ru Ru Ru Ru Ru Ru Ru Ru Ru Ru Ru Ru Ru Ru Ru Ru Ru Ru Ru Ru Ru Ru Ru Ru Ru Ru Ru", "positions_A": "4.01 1.41 41.11; 2.52 1.05 40.64; 1.82 -0.44 40.74; 4.45 5.32 40.69; 4.57 4.14 40.65; 4.72 2.51 40.09; 1.58 2.21 39.81; 4.01 2.47 38.48; 2.33 2.85 38.37; 2.06 4.52 38.22; 6.94 5.67 37.86; 4.52 -0.14 37.52; 4.75 1.54 37.23; 1.58 1.95 37.09; 4.01 1.97 35.73; 2.33 1.68 35.55; 2.01 0.09 35.03; 2.05 -1.11 35.11; 4.45 4.66 35.18; 4.75 3.08 34.63; 1.59 2.77 34.43; 4.01 2.85 33.08; 2.34 3.25 32.95; 2.09 4.92 32.72; 4.53 -0.89 32.38; 4.50 0.27 32.05; 4.75 1.93 31.82; 1.59 2.33 31.69; 4.01 2.41 30.34; 2.33 2.11 30.14; 2.03 0.53 29.58; 2.06 -0.67 29.69; 4.45 5.10 29.80; 4.75 3.52 29.24; 1.59 3.22 29.04; 4.01 3.30 27.70; 2.34 3.70 27.56; 2.09 5.37 27.33; 4.53 -0.44 27.00; 4.51 0.71 26.66; 4.75 2.38 26.43; 1.59 2.78 26.30; 4.01 2.86 24.95; 2.33 2.55 24.75; 2.03 0.98 24.19; 2.05 -0.23 24.28; 4.43 5.54 24.35; 4.75 3.95 23.83; 1.60 3.66 23.65; 4.00 3.68 22.30; 2.33 4.10 22.15; 2.10 5.76 21.86; 4.52 -0.05 21.51; 4.47 1.11 21.15; 4.74 2.79 21.01; 1.59 3.14 20.92; 3.99 3.38 19.57; 2.31 3.11 19.34; 2.00 1.55 18.55; 1.97 0.32 18.58; 4.28 6.07 18.65; 4.73 4.35 18.32; 1.60 4.31 18.40; 2.67 3.17 6.00; 1.86 4.56 8.01; 2.66 3.17 10.10; 1.86 4.57 12.21; 2.64 3.17 14.29; 1.88 4.50 16.35; 5.08 4.56 6.00; 4.27 5.95 8.01; 5.08 4.56 10.10; 4.27 5.95 12.23; 5.09 4.57 14.32; 4.25 5.99 16.34; 2.66 0.38 6.00; 1.86 1.77 8.01; 2.66 0.38 10.10; 1.87 1.77 12.21; 2.68 0.38 14.31; 1.88 1.76 16.32; 2.66 5.95 6.00; 4.27 0.38 8.01; 2.67 5.95 10.11; 4.27 0.37 12.20; 2.65 5.95 14.33; 4.29 0.44 16.27; 5.08 1.77 6.00; 4.27 3.17 8.01; 5.08 1.78 10.11; 4.27 3.17 12.22; 5.09 1.77 14.27; 4.26 3.20 16.27"}, "run_times": ["structure search with the learned potential PET-MAD and D3 (93 atoms): 315 s on 16 vCPUs (AMD EPYC).", "r²SCAN+rVV10 relaxation of the stack in our DFT code (93 atoms): 615 s on 16 vCPUs (AMD EPYC).", "r²SCAN+rVV10 gating of the stack with frozen ions in our DFT code (93 atoms): 438 s on 16 vCPUs (AMD EPYC).", "r²SCAN+rVV10 gating of the stack with relaxed ions in our DFT code (93 atoms): 2,122 s on 32 vCPUs (AMD EPYC).", "r²SCAN+rVV10 dielectric response of the bulk crystal in our DFT code (14 atoms): 118 s on 16 vCPUs (AMD EPYC)."]}